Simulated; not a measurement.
{"formula": "ZrCoAs", "space_group": "F-43m", "property": "effective masses", "method": {"name": "r²SCAN without spin–orbit coupling or phonons, as the bare bands' conductivity masses, averaged over each edge's carriers at 300 K", "program": "The DFT code and BoltzTraP2 26.3.1", "known_error": "We have no test on the edges of a gap that may lie between d levels, whose masses depend strongly on the functional."}, "notes": ["The distance to the next band is the least at one k-point, among the states within 0.1 eV of the edge.", "Spin–orbit coupling splits a degenerate valence top, and in our tests on nine cubic crystals made the holes' density-of-states mass 1.8 times lighter.", "The remaining notes are on the crystal's structure and ground state.", "The gap in r²SCAN is typically 20 to 30% too narrow, by our tests."], "structure": {"cell": {"a": 5.804}, "sites": [["Zr", "4a", 0, 0, 0], ["Co", "4c", 0.25, 0.25, 0.25], ["As", "4b", 0.5, 0.5, 0.5]], "relaxed_in": "r²SCAN", "starting_structure": "a calculated one from the Alexandria database"}, "values": {"electron_mass_mₑ": 1.6, "electron_density_of_states_mass_mₑ": 6.2, "effective_density_of_conduction_states_at_300_K_per_cm3": 3.9e+20, "conduction_bottom_at": "X", "distance_to_the_next_conduction_band_eV": 0.85, "hole_mass_mₑ": 1.3, "hole_density_of_states_mass_mₑ": 5.2, "effective_density_of_valence_states_at_300_K_per_cm3": 3e+20, "valence_top_at": "L", "distance_to_the_next_valence_band_eV": 0.0}, "ground_state": {"method": "r²SCAN", "program": "dft", "energy_above_hull_meV_per_atom": 0, "magnetic_order": "none"}, "notes_on_the_results": {"notes": ["Two bands meet at the valence top."]}, "run_times": {"this_property": ["r²SCAN single point with band energies, 6 runs (3 atoms, 6×6×6 k-mesh): from 4 s (bands at 1 k-point) to 10 s (bands at 215 k-points) on 4 vCPUs (AMD EPYC), summing to 43 s.", "BoltzTraP2, band interpolation and Boltzmann transport (3 atoms, 4 bands, 462 irreducible k-points): 16 s on 4 vCPUs (Intel Xeon).", "Together these used 3.9 vCPU-minutes."]}}